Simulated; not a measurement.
{"formula": "BaMgPd", "space_group": "P4/nmm", "property": "relaxed structure and formation energy", "method": {"name": "r²SCAN", "program": "dft", "known_error": "On alloys and other crystals with few anions or none in our tests, it missed measured formation enthalpies by 0.05 eV per atom and volumes by 1.5% on average. Its competing phases and elements may have used one too. Put on one zero, their energies agreed within 0.13 meV per atom in nine of ten, but about one magnetic run in fifty ended in another state."}, "notes": ["A learned potential took the relaxation's first steps, and DFT finished it. No distortion of lower symmetry was looked for, except any that an order of spins or orbitals brings, so the crystal may be unstable against one.", "The hull is built from a list of measured and predicted phases of these elements, in the same method. Most of those were relaxed by a learned potential and then loosely by DFT, which in a few left the potential's cell as it was.", "In our tests the cohesive energies of 22 transition metals missed by 0.4 eV per atom on average, and a compound carries its elements' errors in proportion.", "The states at the Fermi level are averaged over about 0.1 eV."], "structure": {"origin_choice": 2, "cell": {"a": 4.456, "c": 8.616}, "sites": [["Ba", "2c", 0.25, 0.25, 0.3313], ["Mg", "2a", 0.75, 0.25, 0], ["Pd", "2c", 0.25, 0.25, 0.8118]], "relaxed_in": "r²SCAN", "before_relaxation": {"source": "a calculated one from the Open Quantum Materials Database", "space_group": "P4/nmm", "origin_choice": 2, "cell": {"a": 4.484, "c": 8.522}, "sites": [["Ba", "2c", 0.25, 0.25, 0.3343], ["Mg", "2a", 0.75, 0.25, 0], ["Pd", "2c", 0.25, 0.25, 0.8094]]}}, "values": {"formation_energy_eV_per_atom": -0.495, "energy_above_hull_meV_per_atom": 6, "cohesive_energy_eV_per_atom": 3.11, "band_gap_eV": 0.0, "states_at_fermi_level_per_eV_per_atom": 0.3, "unenhanced_sommerfeld_coefficient_mJ_per_K2_per_mol_of_atoms": 0.71, "density_g_per_cm3": 5.2, "volume_Å3_per_atom": 28.52, "magnetic_order": "none", "dimensions_of_bonding": 3, "is_polar": false, "nearest_neighbours_Å": {"Mg–Pd": 2.76, "Ba–Pd": 3.38}, "neighbours": {"Ba": "5 Pd (4 at 3.38 and 1 at 4.14 Å), 4 Mg at 3.62 Å and 4 Ba at 4.29 Å", "Mg": "4 Pd at 2.76 Å, 4 Mg at 3.15 Å and 4 Ba at 3.62 Å [distorted cuboctahedron]", "Pd": "4 Mg at 2.76 Å and 5 Ba (4 at 3.38 and 1 at 4.14 Å)"}, "lowest_mixture_of_other_formulas": [{"formula": "BaMg2Pd", "space_group": "Cmcm", "share_of_atoms": 0.444, "formation_energy_eV_per_atom": -0.43, "structure_is_by_analogy": true}, {"formula": "Ba2Pd", "space_group": "R3m", "share_of_atoms": 0.333, "formation_energy_eV_per_atom": -0.452, "structure_is_from": "OQMD"}, {"formula": "MgPd", "space_group": "Pm-3m", "share_of_atoms": 0.222, "formation_energy_eV_per_atom": -0.717, "structure_is_from": "the Materials Project"}], "energy_above_that_mixture_meV_per_atom": 6}, "notes_on_the_results": {"notes": ["The formation energy is relative to bcc Ba, hcp Mg and fcc Pd (ferromagnetic in r²SCAN, unlike the real metal; the moments lower it by about 10 meV per atom).", "Another structure of this formula, one built by analogy with a form of CaMgPd, in space group Pnma, lies 9 meV per atom above the crystal.", "The relaxed crystal is itself among the listed phases, one from OQMD.", "No lower state came from starting with parallel or opposed spins.", "Its electrons could fill whole bands, but these overlap the next by at least 1.47 eV."]}, "run_times": {"relaxation_and_ground_state": ["The learned potential PET-MAD, first guess at the structure, which DFT may not use (6 atoms): 9 s on 4 vCPUs (Intel Xeon).", "r²SCAN single point, 11 runs: from 5 s (6 atoms, 75 k-points, spin-polarised) to 38 s (12 atoms, 96 k-points, spin-polarised, light settings) on 4 vCPUs (AMD EPYC), summing to 2.7 min.", "r²SCAN single point (12 atoms, 96 k-points, spin-polarised, light settings): 13 s on 16 vCPUs (AMD EPYC).", "r²SCAN relaxation (6 atoms, 216 k-points, 4 steps): 15 s on 4 vCPUs (AMD EPYC).", "r²SCAN single point with band energies (6 atoms, 294 k-points, bands at 144 k-points): 16 s on 4 vCPUs (AMD EPYC).", "Together these used 17 vCPU-minutes."]}}